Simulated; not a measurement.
{"formula": "CsCaAsO4", "space_group": "P2_1/m", "property": "orbital make-up of the electronic states", "method": {"name": "r²SCAN, with Löwdin's projections of the states", "program": "our DFT code", "known_error": "In our tests on 61 crystals, our DFT code and VASP agreed within 0.05 eV on a centre and 1 point on a share nine times in ten, but another choice of orbitals often changes a share by 10 to 60% of itself, and typically moves a centre by 0.1 eV, or by 0.3 for an early metal's d and 0.7 for a metal's p."}, "notes": ["Our DFT code projects the states on free atoms' orbitals, made orthogonal by Löwdin's method, and our own script averages over energy, so counts and shares are approximate.", "A shell's centre is the mean energy of the middle 80% of its filled states, over all its element's atoms, and its marks are the means around their 10% and 90% points. Its count includes its share of the bonds, so a formally empty shell has one too.", "What a shell has below the lowest energy that is counted, as in the 2s bands of N, O and F, is left out, so its count can be short.", "Energies are from the valence-band top, and states are counted down to −12 eV, or −17 for Cs 5p and As 4s. A shell may have gaps between its marks, so its centre is a mean and needn't be a level. Weight in a distant band can pull a mark far out, and the centre too.", "The shares of the highest filled and the lowest empty state are means over any states that are degenerate with them. Those within 0.3 eV can differ, since a flatter band nearby can outweigh that state.", "The empty d shell of Ca is projected on for the shares, and not for the counts.", "The empty d shell of Cs isn't projected on, so the other atoms' shares take in part of that weight.", "The d shell of Ca is wide enough to take in part of the neighbours' states, so its weight in the filled states can be too high.", "These states are calculated without spin–orbit coupling, which would split Cs 5p.", "The remaining notes are on the crystal's structure and ground state.", "The gap in r²SCAN is typically 20 to 30% too narrow, by our tests."], "caution": "Some of these results are doubtful; see the notes after them.", "structure": {"cell": {"a": 5.805, "b": 5.942, "c": 7.921, "beta": 107.54}, "sites": [["Cs", "2e", 0.2055, 0.25, 0.4351], ["Ca", "2e", 0.2891, 0.25, 0.9604], ["As", "2e", 0.7455, 0.25, 0.8491], ["O", "2e", 0.9148, 0.25, 0.709], ["O", "2e", 0.9405, 0.25, 0.056], ["O", "4f", 0.4467, 0.5271, 0.176]], "relaxed_in": "r²SCAN", "starting_structure": "a calculated one from the Alexandria database"}, "values": {"filled_shells": {"Cs 5p": {"electrons_per_atom": 5.9, "centre_eV": -6.2, "lower_mark_eV": -6.6, "upper_mark_eV": -5.4}, "As 4s": {"electrons_per_atom": 0.5, "centre_eV": -7.43, "lower_mark_eV": -7.5, "upper_mark_eV": -6.7}, "As 4p": {"electrons_per_atom": 1.2, "centre_eV": -3.81, "lower_mark_eV": -4.4, "upper_mark_eV": -3.3}, "O 2p": {"electrons_per_atom": 5.1, "centre_eV": -1.6, "lower_mark_eV": -4.6, "upper_mark_eV": -0.3}}, "shares_within_0.3_eV_of_the_valence_band_top_percent": {"O 2p": 97, "Ca 3d": 1, "the rest": 2}, "shares_within_0.3_eV_of_the_conduction_band_bottom_percent": {"O 2p": 13, "As 4s": 8, "Ca 3d": 1, "the rest": 77}, "shares_of_the_highest_filled_state_percent": {"O 2p": 98, "the rest": 1}, "shares_of_the_lowest_empty_state_percent": {"O 2p": 11, "As 4s": 8, "Ca 3d": 1, "the rest": 80}}, "ground_state": {"method": "r²SCAN", "program": "our DFT code", "energy_above_hull_meV_per_atom": 1, "magnetic_order": "none"}, "notes_on_the_results": {"notes": ["The highest energy at which Cs 5p holds most of the states is −5.86 eV, and the next band begins 1.65 eV above that.", "The rest of the states lies in shells that aren't named, such as most elements' outer s, or in no orbital, as between the atoms. At the conduction-band bottom it is so large that the named shells are a poor description. Most metals' empty p shells aren't projected on, so their neighbours' counts and shares take in part of that weight."]}, "run_times": {"this_property": ["Our DFT code, r²SCAN single point with density of states, 2 runs (14 atoms, 100 k-points, 800-point k-mesh for the density of states): 40 to 42 s each on 16 vCPUs (Intel Xeon).", "Of these, the runs added for the analysis of the shells (methods run: r²SCAN) used 11 vCPU-minutes.", "Of these, the runs added for the analysis of the band edges (methods run: r²SCAN) used 11 vCPU-minutes.", "A calculation may also rest on runs that weren't added for it."]}}